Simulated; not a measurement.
{"formula": "BiScSe3", "space_group": "P2_1/m", "property": "surface energy and band edges", "of": {"face": "(1 0 -2)", "termination": "Se, with BiSe at 1.97 Å, Sc at 2.35 Å and Se at 2.77 Å beneath it as cut"}, "method": {"name": "r²SCAN+rVV10 on a slab, with HSE06 for the band edges that are marked so", "program": "dft", "known_error": "In our tests on ten faces, ionisation energies were on average 0.4 eV off in HSE06 and 0.8 in r²SCAN, and up to 1.1 and 1.7 too low (MgO), and seven faces' affinities 0.3 and 0.4 eV off on average, and up to 0.9 and 1.2; the surface energy is untested."}, "notes": ["The cut isn't flat, but goes round some atoms.", "The cut breaks 3.2 Bi–Se (2.89 Å) and 3.2 Sc–Se (2.69 Å) bonds per nm², for the two new faces together.", "The slab is bare and stoichiometric. A learned potential (PET-OMat) chose its cut and starting positions, from which r²SCAN+rVV10 relaxed it, with its middle held. A reconstruction may have been missed.", "The remaining notes are on the crystal's structure and ground state.", "Without spin–orbit coupling, the gap in r²SCAN+rVV10 of a compound of Pb, Bi or Po can be far wider than the real one, as it is in PbTe and Bi₂Te₃.", "With spin–orbit coupling a gap in r²SCAN+rVV10 is usually too narrow, so it needn't be nearer the real one than the gap without."], "values": {"surface_energy_J_per_m2": 0.45, "ionisation_energy_eV": 5.71, "electron_affinity_eV": 4.55, "ionisation_energy_hse06_eV": 5.85, "electron_affinity_hse06_eV": 4.31, "gap_at_face_eV": 1.16, "tensile_surface_stress_averaged_over_directions_N_per_m": 0.5, "outer_atoms_move_out_from_slab_middle_A": {"Se": 0.27}}, "structure": {"cell": {"a": 6.723, "b": 3.975, "c": 10.41, "beta": 100.09}, "sites": [["Bi", "2e", 0.1511, 0.25, 0.1483], ["Sc", "2e", 0.2656, 0.25, 0.5148], ["Se", "2e", 0.5364, 0.25, 0.3467], ["Se", "2e", 0.7367, 0.25, 1.0144], ["Se", "2e", 0.9466, 0.25, 0.6388]], "relaxed_in": "r²SCAN+rVV10", "starting_structure": "a calculated one from the Alexandria database", "slab": {"atoms": 50, "thickness_A": 22.2, "surface_cell": {"a": 3.97, "b": 15.5, "gamma": 90.0}}}, "ground_state": {"method": "r²SCAN+rVV10", "program": "dft", "energy_above_hull_meV_per_atom": 35, "magnetic_order": "none"}, "notes_on_the_results": {"notes": ["The values leave out spin–orbit coupling, which takes the crystal's gap from 1.16 to 0.63 eV, and can move both band edges.", "Another cut of this face gives 0.45 J/m²."]}, "run_times": {"this_property": ["The learned potential PET-OMat, first guess at the structure, which DFT may not use (10 atoms): 8 s on 4 vCPUs (Intel Xeon).", "The learned potential PET-OMat, screening and relaxations of candidate slabs, 3 runs (at most 128 atoms): from 42 s (1 face) to 3.8 min (14 faces) on 16 vCPUs (AMD EPYC), summing to 5.7 min.", "r²SCAN+rVV10 relaxation in a fixed cell, 3 runs (cell with vacuum): from 20 s (20 atoms, 15 k-points, 9 steps) to 33 s (30 atoms, 10 k-points, 9 steps) on 16 vCPUs (AMD EPYC), summing to 75 s.", "r²SCAN+rVV10 single point, 5 runs: from 8 s (10 atoms, 54 k-points) to 34 s (30 atoms, 12 k-points, cell with vacuum) on 4 vCPUs, summing to 89 s.", "r²SCAN+rVV10 single point (30 atoms, 12 k-points, cell with vacuum): 29 s on 16 vCPUs (Intel Xeon).", "r²SCAN+rVV10 relaxation in a fixed cell, 5 runs (cell with vacuum): from 26 s (40 atoms, 10 k-points, 4 steps) to 59 s (50 atoms, 10 k-points, 7 steps) on 16 vCPUs (AMD EPYC), summing to 3.3 min.", "r²SCAN+rVV10 single point, 7 runs (cell with vacuum): from 12 s (30 atoms, 8 k-points) to 43 s (50 atoms, 16 k-points) on 16 vCPUs (AMD EPYC), summing to 3.1 min.", "r²SCAN+rVV10 single point, 3 runs: from 19 s (10 atoms, 128 k-points) to 35 s (30 atoms, 4 k-points, cell with vacuum) on 4 vCPUs (AMD EPYC), summing to 77 s.", "r²SCAN+rVV10 single point with band energies, 4 runs (cell with vacuum): from 23 s (30 atoms, 18 k-points, bands at 26 k-points) to 99 s (50 atoms, 16 k-points, bands at 21 k-points) on 16 vCPUs (AMD EPYC), summing to 4.6 min.", "r²SCAN+rVV10 single point with band energies, 2 runs (10 atoms, bands at 1 k-point): 11 s (30 k-points) and 14 s (70 k-points) on 4 vCPUs (AMD EPYC).", "HSE06 single point with band energies (10 atoms, 70 k-points, bands at 5 k-points): 31 s on 16 vCPUs (AMD EPYC).", "HSE06 single point, 4 runs (cell with vacuum): from 34 s (20 atoms, 8 k-points) to 2.0 min (30 atoms, 10 k-points) on 16 vCPUs (AMD EPYC), summing to 5.8 min.", "Together these used 6.8 vCPU-hours.", "These runs were for 4 cuts of its faces together."]}}